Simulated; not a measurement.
{"material": "amorphous Si₆₄Al₂₇Ti₉ oxide", "family": "silicate glasses and oxynitrides", "design": {"base": "Si", "second": "Al", "second_percent": 27, "third": "Ti", "third_percent": 9, "fourth": null, "fourth_percent": 0, "nitrogen": 0}, "nominal_atomic_percent": {"Al": 9.42, "O": 65.1, "Si": 22.34, "Ti": 3.14}, "method": "One cell of this glass, which learned potentials quenched from the melt and DFT then relaxed. One cell's values scatter about the glass's. Springs kept the hot anions from pairing. So fast a quench leaves more disorder than a real glass has, and the composition may really crystallise or unmix. VASP then calculated the cells in r²SCAN+rVV10 at one k-point, without spin. A cell counts as relaxed if no force is over 0.15 eV/Å. A learned potential proposes how the ions follow a strain or a field, and directions in which it slides are pinned. That can leave one cell's modulus a fifth too high. The moduli are Voigt's averages, an upper bound. Neighbours are counted within 1.32 times the cation's usual distance to its three nearest anions, and their means are over the cations. The mean bond length averages each kind of bond's median. The formation energy is from the elements' crystals and molecules, whose runs had their own cutoff and k-meshes, with no correction. The electrons' responses are plain r²SCAN's. The spectrum is of independent electrons on a finer mesh, with the empty bands raised by HSE06's shift. Tauc's line is fitted where α is 30,000 to 100,000 per cm, and no gap is given where it ends well below the cells' lowest transitions. The index is at 633 nm, from ε∞ in a finite field, with that spectrum's dispersion.", "check_against_measurements": {"summary": "Against measurements on dense films and bulk glasses of oxides and oxynitrides, this method's mean error, and its root-mean-square error in a change, were: density 1% low and 5% (45 cases); Young's modulus 18% low and 21% (29 cases); index 1% high and 3% (34 cases); dielectric constant κ 3% low and 37% (76 cases); Tauc gap 13% low and 23% (31 cases, and 1 with no value). Over amorphous materials of all sorts, they were 1% high and 2% for 50 bond lengths, and 1% high and 13% for 53 coordination numbers. No formation energy or thermal conductivity was compared.", "properties": {"density": {"bar": "met", "least_change_taken_as_resolved": "12%"}, "Young's modulus": {"bar": "missed, with an error in a change of 21% (23% among films), against a bar of 11% and 64% for predicting no change", "least_change_taken_as_resolved": "26%"}, "refractive index": {"bar": "missed, with an error in a change of 4.1% among films, against a bar of 3.5% and 19% for predicting no change", "least_change_taken_as_resolved": "7%"}, "dielectric constant κ": {"bar": "missed, with an error in a change of 37% (45% among films), against a bar of 15% and 90% for predicting no change", "least_change_taken_as_resolved": "57%"}, "Tauc gap": {"bar": "missed, with an error in a change of 23%, against a bar of 9% and 39% for predicting no change", "least_change_taken_as_resolved": "26%"}, "mean bond length": {"bar": "missed, with an error in a change of 2.7% among films, against a bar of 2% and 22% for predicting no change", "least_change_taken_as_resolved": "4%"}, "mean coordination number": {"bar": "missed, with an error in a change of 13% (15% among films), against a bar of 10% and 69% for predicting no change", "least_change_taken_as_resolved": "17%"}}}, "atoms_in_the_cell": {"Al": 8, "O": 64, "Si": 22, "Ti": 4}, "density_g_per_cm3": 2.571, "youngs_modulus_gpa": 82.359, "mean_coordination": 4.265, "mean_bond_length_angstrom": 1.704, "formation_energy_ev_per_atom": -3.031, "static_dielectric_constant": 5.854, "refractive_index": 1.601, "tauc_gap_ev": 4.882, "bulk_modulus_gpa": 59.876, "shear_modulus_gpa": 32.406, "electronic_dielectric_constant": 2.513, "hse06_gap_between_levels_at_gamma_ev": 3.814, "failures": [], "structure_from_the_learned_potential": {"cubic_cell_side_angstrom": 10.984, "positions_angstrom": {"Al": [[7.025, 2.425, 1.432], [2.542, 3.59, 1.859], [10.559, 5.559, 0.569], [10.522, 2.126, 7.817], [0.905, 10.516, 10.645], [3.351, 1.045, 0.109], [10.108, 3.312, 2.125], [9.106, 2.362, 5.229]], "O": [[8.204, 1.158, 4.34], [0.752, 5.18, 7.097], [8.212, 3.392, 2.449], [2.31, 10.465, 0.871], [10.371, 5.661, 4.947], [10.331, 2.546, 3.926], [8.101, 5.766, 3.494], [8.387, 9.964, 2.975], [8.506, 9.797, 5.586], [6.443, 5.88, 6.836], [1.767, 9.856, 6.242], [3.087, 1.044, 9.368], [9.563, 7.665, 3.207], [10.428, 5.165, 2.396], [2.072, 7.925, 1.59], [10.245, 3.245, 6.417], [0.729, 6.592, 10.877], [10.462, 9.747, 7.293], [3.439, 3.455, 3.33], [5.702, 2.121, 2.487], [4.933, 7.776, 5.586], [0.663, 1.261, 10.484], [7.434, 0.676, 0.896], [3.16, 2.616, 0.636], [1.859, 9.655, 3.473], [1.023, 0.97, 7.619], [6.28, 8.419, 7.721], [3.408, 6.938, 10.583], [3.876, 10.397, 4.84], [2.303, 5.258, 1.445], [9.642, 1.846, 0.961], [2.377, 5.208, 9.089], [10.282, 10.09, 0.342], [6.751, 8.113, 3.562], [9.027, 5.423, 7.209], [6.689, 3.584, 0.207], [1.329, 9.79, 9.09], [10.574, 3.817, 0.306], [10.767, 0.304, 2.726], [6.431, 6.335, 0.216], [3.621, 0.895, 6.875], [8.121, 10.223, 8.251], [6.464, 1.325, 9.589], [8.065, 3.735, 5.067], [1.578, 0.985, 4.541], [5.902, 4.411, 3.624], [4.858, 4.849, 9.726], [7.898, 8.288, 1.169], [7.395, 5.182, 9.205], [6.422, 9.75, 10.108], [4.849, 0.295, 0.482], [4.245, 6.785, 8.01], [7.346, 3.317, 7.558], [9.396, 1.961, 9.243], [5.068, 2.294, 4.986], [0.994, 2.678, 2.297], [0.363, 3.324, 8.913], [6.477, 0.815, 6.909], [2.498, 3.125, 7.556], [8.994, 6.089, 0.299], [4.207, 9.062, 2.566], [8.055, 7.864, 9.579], [6.208, 10.463, 4.531], [9.259, 1.078, 6.828]], "Si": [[7.187, 9.026, 8.904], [10.483, 2.367, 10.485], [10.311, 4.916, 6.385], [5.464, 7.182, 7.012], [2.662, 1.569, 7.956], [2.658, 9.315, 2.082], [9.684, 6.075, 3.548], [6.326, 4.902, 10.403], [0.976, 10.236, 7.607], [7.495, 4.289, 3.688], [6.256, 0.219, 10.793], [1.51, 4.249, 8.193], [7.847, 7.119, 0.034], [0.559, 1.557, 3.41], [3.77, 5.974, 9.34], [9.067, 10.404, 6.95], [4.953, 3.069, 3.535], [7.53, 4.952, 7.63], [8.126, 8.32, 2.747], [2.252, 10.477, 4.809], [7.809, 10.639, 4.38], [2.164, 6.624, 0.624]], "Ti": [[9.418, 0.056, 1.508], [7.471, 1.637, 8.173], [5.046, 0.742, 5.763], [5.171, 8.885, 4.115]]}}, "structure_relaxed_by_dft": {"cubic_cell_side_angstrom": 10.98, "positions_angstrom": {"Al": [[7.027, 2.414, 1.445], [2.528, 3.594, 1.861], [10.562, 5.55, 0.561], [10.52, 2.122, 7.805], [0.898, 10.505, 10.639], [3.343, 1.049, 0.107], [10.103, 3.307, 2.12], [9.097, 2.368, 5.226]], "O": [[8.206, 1.166, 4.334], [0.741, 5.189, 7.111], [8.215, 3.385, 2.451], [2.307, 10.476, 0.867], [10.365, 5.652, 4.942], [10.327, 2.551, 3.93], [8.103, 5.767, 3.473], [8.384, 9.963, 2.978], [8.48, 9.8, 5.588], [6.438, 5.887, 6.831], [1.773, 9.846, 6.232], [3.083, 1.059, 9.365], [9.57, 7.67, 3.214], [10.431, 5.159, 2.389], [2.058, 7.936, 1.576], [10.237, 3.243, 6.415], [0.733, 6.587, 10.857], [10.461, 9.754, 7.273], [3.435, 3.453, 3.329], [5.705, 2.107, 2.501], [4.916, 7.792, 5.591], [0.651, 1.247, 10.467], [7.43, 0.668, 0.909], [3.15, 2.616, 0.646], [1.858, 9.655, 3.466], [1.021, 0.964, 7.61], [6.28, 8.426, 7.718], [3.415, 6.932, 10.586], [3.884, 10.403, 4.827], [2.29, 5.262, 1.453], [9.633, 1.844, 0.957], [2.387, 5.192, 9.091], [10.275, 10.077, 0.35], [6.758, 8.118, 3.579], [9.017, 5.418, 7.207], [6.692, 3.577, 0.224], [1.333, 9.779, 9.087], [10.57, 3.811, 0.299], [10.757, 0.311, 2.729], [6.432, 6.329, 0.223], [3.618, 0.88, 6.873], [8.129, 10.219, 8.263], [6.484, 1.316, 9.585], [8.063, 3.747, 5.066], [1.583, 0.988, 4.544], [5.902, 4.404, 3.611], [4.86, 4.838, 9.731], [7.903, 8.283, 1.174], [7.393, 5.171, 9.205], [6.412, 9.742, 10.111], [4.843, 0.305, 0.479], [4.249, 6.784, 8.017], [7.336, 3.314, 7.538], [9.385, 1.957, 9.227], [5.073, 2.298, 5.002], [0.99, 2.68, 2.297], [0.359, 3.317, 8.908], [6.498, 0.79, 6.896], [2.489, 3.124, 7.534], [8.996, 6.08, 0.307], [4.207, 9.067, 2.556], [8.057, 7.86, 9.581], [6.194, 10.472, 4.511], [9.251, 1.082, 6.821]], "Si": [[7.184, 9.022, 8.907], [10.47, 2.362, 10.475], [10.305, 4.916, 6.383], [5.46, 7.192, 7.011], [2.66, 1.57, 7.946], [2.657, 9.319, 2.073], [9.69, 6.075, 3.538], [6.329, 4.894, 10.408], [0.983, 10.221, 7.6], [7.495, 4.291, 3.682], [6.255, 0.216, 10.794], [1.509, 4.247, 8.191], [7.85, 7.113, 0.038], [0.56, 1.564, 3.416], [3.775, 5.967, 9.342], [9.058, 10.402, 6.95], [4.949, 3.061, 3.542], [7.517, 4.95, 7.624], [8.127, 8.319, 2.752], [2.258, 10.473, 4.804], [7.797, 10.644, 4.374], [2.163, 6.626, 0.622]], "Ti": [[9.412, 0.053, 1.513], [7.475, 1.637, 8.163], [5.052, 0.735, 5.767], [5.165, 8.887, 4.113]]}}, "run_times": ["melt and quench on the learned potential PET-MAD-S 1.6 (with VASP's single points, to correct its pressure), 6 runs (98 to 103 atoms): 6,575 to 6,959 s each on 4 vCPUs (AMD EPYC).", "r²SCAN+rVV10 relaxation in VASP, 6 runs (98 to 103 atoms): 387 to 978 s each on 16 vCPUs (AMD EPYC, Intel Xeon).", "r²SCAN response to a field in VASP, 4 runs (98 to 103 atoms): 806 to 2,066 s each on 16 vCPUs (AMD EPYC, Intel Xeon).", "r²SCAN response to a field in VASP (again, by damped steps, as the Born charges had missed their sum rule), 4 runs (98 to 103 atoms): 1,167 to 2,447 s each on 16 vCPUs (AMD EPYC, Intel Xeon).", "r²SCAN+rVV10 force constants in VASP, 4 runs (98 to 103 atoms): 541 to 666 s each on 16 vCPUs (AMD EPYC, Intel Xeon).", "r²SCAN+rVV10 elastic constants in VASP, 6 runs (98 to 103 atoms): 732 to 1,309 s each on 16 vCPUs (AMD EPYC, Intel Xeon).", "HSE06 levels in VASP, 4 runs (98 to 103 atoms): 135 to 204 s each on 16 vCPUs (AMD EPYC, Intel Xeon).", "r²SCAN optical spectrum in VASP, 4 runs (98 to 103 atoms): 500 to 772 s each on 16 vCPUs (AMD EPYC)."]}